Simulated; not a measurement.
{"formula": "Rb2AgVS4", "space_group": "Fddd", "property": "relaxed structure and ground state", "method": {"name": "PBE", "program": "dft", "in_general": "The crystal is relaxed with density functional theory in a plane-wave PAW code, using PBE, a GGA functional, with spin. DFT starts from a learned potential's guess (PET-MAD or PET-OMat) where that lies near the starting structure, and from the starting structure too where the guess goes far. A few collinear magnetic orders are tried wherever a moment survives, and the relaxation keeps the starting symmetry unless such an order lowers it. All this is at 0 K, for perfectly ordered crystals, without zero-point energy, spin–orbit coupling, a Hubbard U or long-range dispersion forces."}, "structure": {"origin_choice": 2, "cell": {"a": 5.835, "b": 13.737, "c": 23.777}, "sites": [["Rb", "16g", 0.125, 0.125, 0.446], ["Ag", "8a", 0.125, 0.125, 0.125], ["V", "8b", 0.125, 0.125, 0.625], ["S", "32h", 0.0783, 0.2797, 0.9291]], "relaxed_in": "PBE", "starting_structure": "a measured one from the Crystallography Open Database", "before_relaxation": {"space_group": "Fddd", "origin_choice": 2, "cell": {"a": 5.82, "b": 13.359, "c": 23.184}, "sites": [["Rb", "16g", 0.125, 0.125, 0.4451], ["Ag", "8a", 0.125, 0.125, 0.125], ["V", "8b", 0.125, 0.125, 0.625], ["S", "32h", 0.0785, 0.2775, 0.9302]]}}, "values": {"volume_Å3_per_atom": 29.78, "density_g_per_cm3": 3.19, "formation_energy_eV_per_atom": -0.981, "band_gap_eV": 1.35, "least_direct_gap_eV": 1.47, "magnetic_order": "none"}, "measured": ["Measured at an unlisted temperature: a = 5.820 Å, b = 13.359 Å and c = 23.184 Å (Bensch and Dürichen, Chemische Berichte, 1996; COD 1509519). The relaxed volume is 5.7% larger. In the measured cell, the relaxed fractional coordinates put every atom within 0.04 Å of its measured place."], "notes_on_the_results": {"notes": ["Relaxed Rb₂AgVS₄: space group Fddd, 16 atoms in the primitive cell, 29.78 Å³ per atom, 3.19 g/cm³", "Neighbours: Rb has 8 S at 3.42 to 3.85 Å. Ag has 4 S at 2.52 Å and 2 V at 2.92 Å [AgS₄ tetrahedron, angles 93 to 119°]. V has 4 S at 2.18 Å and 2 Ag at 2.92 Å [VS₄ tetrahedron, angles 106 to 114°]. S has 1 V at 2.18 Å, 1 Ag at 2.52 Å (V–S–Ag 76°) and 4 Rb at 3.42 to 3.85 Å.", "Formation energy: −0.981 eV per atom, from bcc Rb (space group Im-3m), fcc Ag (space group Fm-3m), bcc V (space group Im-3m) and orthorhombic S₈ (space group Fddd).", "Magnetism: no moments survive from a start with parallel spins.", "Band gap (PBE): 1.35 eV, indirect, from a point near k = (0.5, 0, 0.04) to Γ. The least direct gap is 1.47 eV, at a point near k = (0.48, 0, 0). Here k is in the reciprocal axes of the conventional cell."]}, "run_times": {"this_calculation": ["PBE single point, 2 runs (16 atoms): 13 s (20 k-points, spin-polarised) and 16 s (80 k-points) on 4 vCPUs (AMD EPYC).", "PBE relaxation (16 atoms, 20 k-points, 6 steps): 15 s on 4 vCPUs (AMD EPYC).", "PBE single point with band energies, 3 runs (16 atoms, 20 k-points): from 17 s (bands at 45 k-points) to 40 s (bands at 46 k-points) on 4 vCPUs (AMD EPYC), summing to 90 s.", "Together these used 8.9 vCPU-minutes."]}}